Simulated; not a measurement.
{"series": "Ions by the loss of hfac from Rh(hfac)(CO)ₙ, in the gas", "what_changes": "the number of CO ligands, n", "about": "These values are gathered from the members' own records, and the series may have further members that aren't given here. A pair of members is compared in the methods that have both. The methods disagree on it if two put it in opposite orders, each by more than any stated margin, and it's otherwise too close to tell if one is within that margin. Signs are counted likewise. A percentage is null where the mean size is within the margin. Agreement between methods doesn't show that they're right.", "quantities": [{"quantity": "the threshold at 0 K of dissociative attachment, with the electron on what is lost, in eV", "methods_and_checks": ["A threshold is the least energy that an electron has to bring for the parts at rest, with no barrier or resonance calculated, and a negative one means that the step gives out energy. Single points in PySCF, in a triple-zeta basis with diffuse functions (quadruple zeta for CCSD(T)), on ωB97X-D3(BJ) structures, with a shared spin–orbit shift and, unless the value is vertical, zero-point energy. A member may never have been made. Each ion has the lowest form that any start reached. Other isomers weren't searched for, and may lie lower. Thresholds of attachment aren't checked against measurements."], "members": [{"member": "e⁻ + Rh(hfac) → Rh + hfac⁻", "note": "The singlet of Rh(hfac) lies too close to its triplet to be sure of its spin. The doublet of Rh lies too close to its quartet to be sure of its spin. Its own record has more doubts.", "ωB97M-V": -0.15, "PBE0-D3(BJ)": -0.34, "r²SCAN-D4": -0.25, "B2GP-PLYP-D3(BJ)": -0.29}, {"member": "e⁻ + Rh(hfac)(CO) → Rh(CO) + hfac⁻", "ωB97M-V": -0.42, "PBE0-D3(BJ)": -0.31, "r²SCAN-D4": -0.1, "B2GP-PLYP-D3(BJ)": -0.39}, {"member": "e⁻ + Rh(hfac)(CO)2 → Rh(CO)2 + hfac⁻", "ωB97M-V": 0.38, "PBE0-D3(BJ)": 0.35, "r²SCAN-D4": 0.47, "B2GP-PLYP-D3(BJ)": 0.46}], "agreement": {"margin": 0.05, "all methods": {"on_each_member's_sign": {"agree": 3, "disagree": 0}, "on_each_pair's_order": {"agree": 2, "disagree": 1}}, "PBE0-D3(BJ) against ωB97M-V": {"on_each_member's_sign": {"agree": 3, "disagree": 0}, "on_each_pair's_order": {"agree": 2, "disagree": 0, "too_close_to_tell": 1}, "mean_difference": -0.0367, "mean_absolute_difference_as_percent_of_the_mean_size": 34.7, "mean_absolute_difference_in_changes_between_members_as_percent_of_their_mean_size": 37.5}, "r²SCAN-D4 against ωB97M-V": {"on_each_member's_sign": {"agree": 3, "disagree": 0}, "on_each_pair's_order": {"agree": 2, "disagree": 1}, "mean_difference": 0.103, "mean_absolute_difference_as_percent_of_the_mean_size": 53.7, "mean_absolute_difference_in_changes_between_members_as_percent_of_their_mean_size": 52.5}, "B2GP-PLYP-D3(BJ) against ωB97M-V": {"on_each_member's_sign": {"agree": 3, "disagree": 0}, "on_each_pair's_order": {"agree": 3, "disagree": 0}, "mean_difference": -0.01, "mean_absolute_difference_as_percent_of_the_mean_size": 26.3, "mean_absolute_difference_in_changes_between_members_as_percent_of_their_mean_size": 27.5}}}, {"quantity": "the threshold at 0 K of dissociative ionisation, in eV", "methods_and_checks": ["A threshold is the least energy that an electron has to bring for the parts at rest, with no barrier or resonance calculated, and a negative one means that the step gives out energy. Single points in PySCF, in a triple-zeta basis with diffuse functions (quadruple zeta for CCSD(T)), on ωB97X-D3(BJ) structures, with a shared spin–orbit shift and, unless the value is vertical, zero-point energy. A member may never have been made. Each ion has the lowest form that any start reached. Other isomers weren't searched for, and may lie lower. The check that follows covers only the members that are marked as within it. On 16 measured thresholds of dissociative ionisation (of halomethanes, three hydrides and three carbonyls), ωB97M-V is off by a mean of 0.25 eV (2.1%), which passes the limit of 3% that was set beforehand, as do its trends."], "members": [{"member": "e⁻ + Rh(hfac) → Rh⁺ + hfac + 2 e⁻", "note": "The singlet of Rh(hfac) lies too close to its triplet to be sure of its spin. One determinant may give only part of the spin–orbit lowering of the free Rh⁺, so thresholds that produce it may be too high.", "ωB97M-V": 10.97, "PBE0-D3(BJ)": 11.17, "r²SCAN-D4": 11.48, "B2GP-PLYP-D3(BJ)": 11.28}, {"member": "e⁻ + Rh(hfac)(CO) → Rh(CO)⁺ + hfac + 2 e⁻", "ωB97M-V": 11.27, "PBE0-D3(BJ)": 11.47, "r²SCAN-D4": 11.86, "B2GP-PLYP-D3(BJ)": 11.75}, {"member": "e⁻ + Rh(hfac)(CO)2 → Rh(CO)2⁺ + hfac + 2 e⁻", "note": "The methods disagree on the spin of Rh(CO)2⁺: the triplet is lower in ωB97M-V, by up to 0.08 eV. The relaxed Rh(CO)2⁺ is taken as the singlet in every method.", "ωB97M-V": 12.05, "PBE0-D3(BJ)": 12.19, "r²SCAN-D4": 12.5, "B2GP-PLYP-D3(BJ)": 12.61}], "agreement": {"margin": 0.05, "all methods": {"on_each_member's_sign": {"agree": 3, "disagree": 0}, "on_each_pair's_order": {"agree": 3, "disagree": 0}}, "PBE0-D3(BJ) against ωB97M-V": {"on_each_member's_sign": {"agree": 3, "disagree": 0}, "on_each_pair's_order": {"agree": 3, "disagree": 0}, "mean_difference": 0.18, "mean_absolute_difference_as_percent_of_the_mean_size": 1.6, "mean_absolute_difference_in_changes_between_members_as_percent_of_their_mean_size": 5.6}, "r²SCAN-D4 against ωB97M-V": {"on_each_member's_sign": {"agree": 3, "disagree": 0}, "on_each_pair's_order": {"agree": 3, "disagree": 0}, "mean_difference": 0.517, "mean_absolute_difference_as_percent_of_the_mean_size": 4.5, "mean_absolute_difference_in_changes_between_members_as_percent_of_their_mean_size": 13.0}, "B2GP-PLYP-D3(BJ) against ωB97M-V": {"on_each_member's_sign": {"agree": 3, "disagree": 0}, "on_each_pair's_order": {"agree": 3, "disagree": 0}, "mean_difference": 0.45, "mean_absolute_difference_as_percent_of_the_mean_size": 3.9, "mean_absolute_difference_in_changes_between_members_as_percent_of_their_mean_size": 23.1}}}, {"quantity": "the threshold at 0 K of dissociative attachment, with the electron on what remains, in eV", "methods_and_checks": ["A threshold is the least energy that an electron has to bring for the parts at rest, with no barrier or resonance calculated, and a negative one means that the step gives out energy. Single points in PySCF, in a triple-zeta basis with diffuse functions (quadruple zeta for CCSD(T)), on ωB97X-D3(BJ) structures, with a shared spin–orbit shift and, unless the value is vertical, zero-point energy. A member may never have been made. Each ion has the lowest form that any start reached. Other isomers weren't searched for, and may lie lower. Thresholds of attachment aren't checked against measurements."], "members": [{"member": "e⁻ + Rh(hfac) → Rh⁻ + hfac", "note": "The singlet of Rh(hfac) lies too close to its triplet to be sure of its spin. One determinant may give only part of the spin–orbit lowering of the free Rh⁻, so thresholds that produce it may be too high.", "ωB97M-V": 2.85, "PBE0-D3(BJ)": 2.74, "r²SCAN-D4": 2.76, "B2GP-PLYP-D3(BJ)": 2.91}, {"member": "e⁻ + Rh(hfac)(CO) → Rh(CO)⁻ + hfac", "ωB97M-V": 2.73, "PBE0-D3(BJ)": 2.5, "r²SCAN-D4": 2.51, "B2GP-PLYP-D3(BJ)": 2.19}, {"member": "e⁻ + Rh(hfac)(CO)2 → Rh(CO)2⁻ + hfac", "ωB97M-V": 2.57, "PBE0-D3(BJ)": 2.32, "r²SCAN-D4": 2.26, "B2GP-PLYP-D3(BJ)": 2.1}], "agreement": {"margin": 0.05, "all methods": {"on_each_member's_sign": {"agree": 3, "disagree": 0}, "on_each_pair's_order": {"agree": 3, "disagree": 0}}, "PBE0-D3(BJ) against ωB97M-V": {"on_each_member's_sign": {"agree": 3, "disagree": 0}, "on_each_pair's_order": {"agree": 3, "disagree": 0}, "mean_difference": -0.197, "mean_absolute_difference_as_percent_of_the_mean_size": 7.2, "mean_absolute_difference_in_changes_between_members_as_percent_of_their_mean_size": 50.0}, "r²SCAN-D4 against ωB97M-V": {"on_each_member's_sign": {"agree": 3, "disagree": 0}, "on_each_pair's_order": {"agree": 3, "disagree": 0}, "mean_difference": -0.207, "mean_absolute_difference_as_percent_of_the_mean_size": 7.6, "mean_absolute_difference_in_changes_between_members_as_percent_of_their_mean_size": 78.6}, "B2GP-PLYP-D3(BJ) against ωB97M-V": {"on_each_member's_sign": {"agree": 3, "disagree": 0}, "on_each_pair's_order": {"agree": 3, "disagree": 0}, "mean_difference": -0.317, "mean_absolute_difference_as_percent_of_the_mean_size": 13.1, "mean_absolute_difference_in_changes_between_members_as_percent_of_their_mean_size": 214.3}}}]}